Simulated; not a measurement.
{"formula": "GeTe", "space_group": "Fm-3m", "property": "lattice thermal conductivity", "of": {"temperature_K": 600}, "method": {"name": "the phonons' Boltzmann equation by relaxation times, with three-phonon and isotope scattering, and wave-like tunnelling between branches, on forces from r²SCAN+rVV10", "program": "The DFT code and phono3py 4.13, with our own scripts for the force constants", "known_error": "In our tests near 300 K, some in PBEsol, crystals that were too anharmonic for this method or had imaginary modes came out at 0.3 to 4 times the measured value."}, "notes": ["The values leave out spin–orbit coupling.", "The remaining notes are on the crystal's structure and ground state.", "A real form can lie above another if it is made at high pressure or temperature. DFT can also misrank two forms, as r²SCAN puts rutile above anatase, and hcp Co above bcc.", "With spin–orbit coupling a gap in r²SCAN+rVV10 is usually too narrow, so it needn't be nearer the real one than the gap without."], "caution": "Some of these results are doubtful; see the notes after them.", "structure": {"cell": {"a": 5.945}, "sites": [["Ge", "4a", 0, 0, 0], ["Te", "4b", 0.5, 0.5, 0.5]], "relaxed_in": "r²SCAN+rVV10", "starting_structure": "a calculated one from the Materials Project"}, "values": {"conductivity_W_per_m_K": null}, "ground_state": {"method": "r²SCAN+rVV10", "program": "dft", "energy_above_hull_meV_per_atom": 49, "magnetic_order": "none"}, "notes_on_the_results": {"notes": ["The conductivity isn't settled, since the fitted force constants give imaginary phonons, among them one of 96i cm⁻¹ at Γ, with 64% of its kinetic energy on Ge and 36% on Te. That may be the fit's error or a real instability.", "With the imaginary modes simply left out, phono3py gives 0.63 W/(m K) at 600 K, as a mean over directions. That is by relaxation times and tunnelling, and without four-phonon scattering. It may be far off, and counts as no value. In our test in DFT, five real crystals with modes of up to 110i cm⁻¹ came out at 0.3 to 1.9 times their measured conductivities.", "Its harmonic spectrum, by frozen waves, isn't settled, since in the runs for the forces the crystal didn't keep the energy or the gap with which it relaxed. So its stability isn't known, and the same may have spoilt the numbers here.", "The remaining notes are on the crystal's structure and ground state.", "The crystal lies 49 meV per atom above another structure of this formula, one from Alexandria in space group R-3m, whose strongest bonds, judged by their lengths, form layers.", "In r²SCAN+rVV10, a gap as narrow as this crystal's is often half the real one, or less."]}, "run_times": {"this_property": ["Drawing of randomly displaced supercells: 1 s on 4 vCPUs (AMD EPYC).", "r²SCAN+rVV10 single point, 76 runs: from 14 s (20 atoms, 80 k-points) to 52 s (28 atoms, 4×4×4 k-mesh) on 16 vCPUs (AMD EPYC), summing to 38 min.", "phono3py, harmonic phonons, after a fit of force constants to given forces (2 atoms, 9,261 q-points): 4 s on 16 vCPUs (AMD EPYC).", "phono3py, phonon Boltzmann transport by relaxation times with three-phonon scattering, after a fit of force constants to given forces (2 atoms, 9,261 q-points): 51 s on 16 vCPUs (AMD EPYC).", "Together these used 10 vCPU-hours."]}}